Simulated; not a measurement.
{"formula": "BaPt2Sn", "space_group": "Pmmn", "property": "Bader charges", "method": {"name": "r²SCAN, with Bader's analysis of the density", "program": "our DFT code", "known_error": "In our tests on over 100 crystals, our DFT code's and VASP's mean charges of an element differed by 0.01 e in the median, and by about 0.3 e at most, in perchlorates, where our DFT code's match a calculation with all the electrons."}, "notes": ["A Bader charge is not an oxidation state: in a salt it's usually smaller, and in an alloy it also counts how the atoms share the space.", "Our own script averages the atoms' charges, and gives any maximum of the density on a bond between two like atoms of a non-metal or metalloid to those atoms.", "Electrons between the atoms, as in an electride, count as an atom's unless the density has a maximum there.", "The values leave out spin–orbit coupling."], "values": {"mean_charges_e": {"Ba": 1.35, "Pt": -0.95, "Sn": 0.54}, "mean_basin_volumes_Å3": {"Ba": 28.0, "Pt": 26.3, "Sn": 23.1}}, "structure": {"origin_choice": 2, "cell": {"a": 4.629, "b": 7.298, "c": 6.143}, "sites": [["Ba", "2a", 0.25, 0.25, 0.1341], ["Pt", "4e", 0.25, 0.0563, 0.6152], ["Sn", "2b", 0.25, 0.75, 0.3661]], "relaxed_in": "r²SCAN", "starting_structure": "a guess, made by putting other elements into a known structure and scaling its cell"}, "ground_state": {"method": "r²SCAN", "program": "our DFT code", "energy_above_hull_meV_per_atom": 46, "magnetic_order": "none"}, "notes_on_the_results": {"notes": ["The remaining notes are on the crystal's structure and ground state.", "Another structure of this formula, one from Alexandria in space group Pnma, lies 20 meV per atom below the crystal."]}, "run_times": {"this_property": ["Our DFT code, r²SCAN single point with Bader charges (8 atoms, 420 k-points): 34 s on 4 vCPUs (AMD EPYC)."]}}